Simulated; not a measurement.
{"formula": "FeIr", "space_group": "Pnma", "property": "Bader charges", "method": {"name": "r²SCAN, with Bader's analysis of the density", "program": "our DFT code", "known_error": "In our tests on over 100 crystals, our DFT code's and VASP's mean charges of an element differed by 0.01 e in the median, and by about 0.3 e at most, in perchlorates, where our DFT code's match a calculation with all the electrons."}, "notes": ["A Bader charge is not an oxidation state: in a salt it's usually smaller, and in an alloy it also counts how the atoms share the space.", "Our own script averages the atoms' charges, and gives any maximum of the density on a bond between two like atoms of a non-metal or metalloid to those atoms.", "Electrons between the atoms, as in an electride, count as an atom's unless the density has a maximum there.", "The values leave out spin–orbit coupling.", "The remaining notes are on the crystal's structure and ground state.", "r²SCAN puts the magnetic metals Cr, Fe and Co too low in energy beside many of their compounds, so one that has been made can seem unstable, most of all where that element is among its competing phases.", "r²SCAN can give a metal moments that are too large, or that the real one lacks, and can choose the wrong order."], "caution": "The crystal's structure or ground state is in some doubt; see the notes after the results.", "values": {"mean_charges_e": {"Fe": 0.67, "Ir": -0.67}, "mean_basin_volumes_Å3": {"Fe": 9.7, "Ir": 16.7}}, "structure": {"cell": {"a": 4.697, "b": 4.29, "c": 5.232}, "sites": [["Fe", "4c", 0.0885, 0.25, 0.1288], ["Ir", "4c", 0.0959, 0.25, 0.6303]], "relaxed_in": "r²SCAN", "starting_structure": "a calculated one from the Alexandria database"}, "ground_state": {"method": "r²SCAN", "program": "our DFT code", "energy_above_hull_meV_per_atom": 118, "magnetic_order": "antiferromagnetic"}, "notes_on_the_results": {"notes": ["The remaining notes are on the crystal's structure and ground state.", "The crystal lies 118 meV per atom above another structure of this formula, one built by analogy with a form of FeRh, in space group Pm-3m.", "In its magnetic order, a distortion strains the crystal by up to 0.7% and shifts atoms by up to 0.02 Å, which is averaged out in the structure that is given."]}, "run_times": {"this_property": ["Our DFT code, r²SCAN single point with Bader charges (16 atoms, 432 k-points, spin-polarised): 2.0 min on 16 vCPUs (AMD EPYC)."]}}